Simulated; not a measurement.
{"title": "A matched pair for the selective deposition of SiO₂: SiH₂(NEt₂)₂, with aniline as the inhibitor, on Mo(110) and on SiO₂", "precursor": "SiH₂(NEt₂)₂ [bis(diethylamino)silane]", "inhibitor": "aniline", "co-reactant": "H₂O [water]", "series": ["Selective deposition: SiH₂(NEt₂)₂ [bis(diethylamino)silane], after aniline, on two surfaces. The first is each member in turn, and the second is amorphous SiO₂ with 4.1 OH per nm²", "Selective deposition: each precursor, after aniline, on two surfaces. The first is bare Mo(110), and the second is amorphous SiO₂ with 4.1 OH per nm²"], "method": "Plane-wave PAW DFT, on periodic slabs. Learned potentials quenched any glass and proposed the poses and paths, and r²SCAN+rVV10 refined the lowest, so it gives the structures, bond lengths and charges. The other functionals' energies are single points on those structures, with hybrids only where the slab has a gap. A lower pose or path may exist, and only a few sorts of first reaction were searched. On a layer those were up to three sorts at what is left of the surface, and one attack on the inhibitor.", "known_errors": "Such calculations failed our test of whether they predict a measured selectivity. A kinetic rule, which we fixed beforehand, turned their energies into a call of growth on one surface, on the other, or with no selectivity. It was right for 22 of 50 published cases (44%), where always saying “no selectivity” is right for 25. Of the 25 selective cases it got 6 and had 3 backwards, and it called 9 of the other 25 selective. Where all the functionals agreed it was right for 19 of 38. On 24 further cases it got 11, as does that same guess. This tests the slabs, the energies and that rule together, and says nothing of any one energy's accuracy. The simpler comparisons of rates that are given here weren't tested themselves, and neither they nor the methods' agreement should be read as a forecast of whether or where a film grows. Each surface is one small, ideal patch, which is taken to stay as it is. A rate is that of the most reactive site that was found, however scarce, so a face with few such sites can seem as reactive as one with many. Steps, grain boundaries, dirt, later reactions, the precursor's decomposition in the gas and the growth of nuclei are left out, so a ratio of first steps' rates isn't a film's selectivity. This method's transition states missed our check against measurements: r²SCAN+rVV10 put 18 of 19, mostly of small molecules on silicon and metals, lower against the gas than experiments do, and was off by 0.38 eV on average (76% of their mean size, or 3.7 decades in a rate at 250 °C), and rev-vdW-DF2 by 0.30 eV (59%). A second check judged r²SCAN+rVV10's mean errors by pass marks that we fixed beforehand. Its measurements are mostly of small molecules, and its desorptions mostly of weakly bound ones, near 200 K. The 55 free-energy barriers to desorption from metals were 22% off, mostly too high, which passes, but is no better than guessing one value for all (rev-vdW-DF2 was 30% off, mostly too low, and misses). Without Au and Ag r²SCAN+rVV10's error is 32%, which would miss. The 31 on bare oxides and graphite were 18% off, which passes (rev-vdW-DF2 was 29% off, and misses). The 20 prefactors of desorption were 1.5 decades off, mostly too high, which only just passes, but is no better than guessing one value for all. The 16 free-energy barriers to a first reaction on metals were 26% off, mostly too low, which misses (rev-vdW-DF2 was 26% off, mostly too low, and misses). The 14 free-energy barriers to a layer's decomposition on metals were 51% off, mostly too high, which misses, and is no better than guessing one value for all (rev-vdW-DF2 was 50% off, and misses). The worst was four times too high, in a perfect layer that left its fragments no free site, and 3 more layers gave no value. The 10 chances that a precursor reacts at a collision were 4.2 decades off, too high in 8, which misses, and is no better than guessing one value for all (rev-vdW-DF2 was 4.0 decades off, too high in 8, and misses). About half of those references are our estimates from the dose that saturates a face, whereas the calculation is for its best site. The 12 chances that H₂ or CH₄ reacts at a collision with a metal were 1.6 decades off, too high in 12, which passes (rev-vdW-DF2 was 1.0 decades off, too high in 10, and passes). The 43 full layers' densities were 27% off, which misses. On metals the outcome was right for 42 of 43 molecules that react on heating, and 18 of 27 that leave whole, which misses. Another 5 of its slowest cases hadn't ended. No rate was checked for a precursor of Mo, Ru or Hf, on a native oxide, or for any precursor on a layer. The SiO₂ slab isn't in its lowest form. The values here count from the slab as it was prepared, unless they say otherwise.", "definitions": "Energies are electronic ones, in eV, with no zero-point term. A binding energy, a top and a reaction energy count from the surface and the molecule apart, and are negative where they lie lower. A reaction's top is its highest saddle, or what stands in for one, and its products may lie higher still. Its barrier is that top above the whole molecule's bound state, as it's given. No barrier was searched between that state and the gas or a path's start, so the desorption barrier is taken as the binding's size. A reaction's values are those of the site where its path was followed, and its product may lie lower at another. A table of the fastest reaction's rates takes each method's own fastest at each temperature. But on a layer each reaction's way in from the gas was followed too, and gives the top where it's the harder step. A layer's loss counts from the intact layer, with any co-reactant apart. It's that of one of the better-held molecules, so a weaker one may go sooner, and the last ones later. A method that has no value for it is given r²SCAN+rVV10's in the fates. Those and the uptakes are a freshly dosed layer's, before any co-reactant. A star marks what is bound to the surface, and ·H a molecule or ligand that has taken up a hydrogen.", "rates": {"about": "Rates are by transition-state theory, from each named method's energies on r²SCAN+rVV10's structures, with a value for each temperature. The spread is the range of the methods' logarithms. rev-vdW-DF2 and optB88-vdW are close kin, so their agreement shows little. Gases are ideal, with their translation, rigid rotation, symmetry number and spin. Calculated vibrations are r²SCAN+rVV10's harmonic ones, of the whole molecule and of the surface's light atoms that it engages. A small imaginary one counts as real, and any under 50 cm⁻¹ is raised to that. Estimated vibrations come from a rule of ours, which turns a gas's rigid motions into soft vibrations and is fitted to calculated ones, so their prefactors are only typical ones. On 919 calculated states, most of them outside that fit, it misses the free energy's thermal part by 12% on average (about 13-fold in a rate at 280 °C), and by far more with bulky ligands, so it's shifted to match a like calculated state where there is one. For a bulky precursor that is bonded or reacting on an insulator's layer, that shift instead comes from fits of ours to how tightly its structure is held, made on about 4,000 calculated states. With each face left out in turn, they miss those states' thermal part by 5% on average (about threefold in a rate at 250 °C). They're less sure in the most crowded states, and at a top that is no saddle. On a conductor's layer the same fits are used, and are less sure, since they were made on insulators. They're corrected there by half of their mean miss on the clean face, for that precursor or else for others. Every site is taken to cover 0.2 nm², to match the calculated one, to ignore its neighbours and to trap each molecule that strikes it while it's empty. Desorption follows from that by detailed balance. “At once” marks a constant over kT/h, about 10¹³ s⁻¹, where this theory fails and no spread is given. A reaction's rate is how fast an unreacted site is converted for good, if that were its only reaction. A product can fall back until its by-product leaves, or until a further step uses it up, which is assumed to take a second. Only the time that a site spends unreacted is counted, so a rate can exceed that step's. A reaction with no barrier, whose product lies below the bound molecule, is taken straight from the gas, with no wait as that molecule, so its rate is an upper limit. A layer's group that leaves as a molecule counts as lost only once it's in the gas. An H atom that splits off an arriving molecule on a metal is assumed not to return. The rate includes the wait for a molecule, so it can't exceed the collisions, and methods that all reach that limit may still differ on the barrier. Tunnelling, other conformers and a weakly bound molecule's free gliding are left out, so the spread isn't the whole error. These are single steps on an ideal face, and not rates of growth.", "celsius": [150, 250, 350], "pressures_Pa": {"precursor": 10, "inhibitor": 100, "co-reactant": 100}}, "surfaces": {"Mo(110)": {"is": "bare Mo(110)", "work_function_eV": {"r²SCAN+rVV10": 4.74}}, "SiO₂": {"is": "amorphous SiO₂ with 4.1 OH per nm²", "note": "This is one patch of 1.5 nm² of one glass, whose sites differ from each other and from other patches'. It has strained small rings, and hollows about 5 Å deep.", "its_form_here": "These are the values of another form of the surface, 0.02 eV below the prepared one in r²SCAN+rVV10, to which it relaxed once a molecule was taken off.", "slab's_band_edges_from_the_vacuum_eV": {"r²SCAN+rVV10": {"highest_filled": -7.94, "lowest_empty": -1.73}, "HSE06-D3(BJ)": {"highest_filled": -8.88, "lowest_empty": -1.54}}}}, "precursor_on_the_clean_surfaces": {"Mo(110)": {"cell": "1.12 nm², 64 atoms before the gas, 3×3 k-points and 510 eV", "doubts": ["Some of these results are doubtful; see the notes after them."], "whole_molecule": {"held_by": "3 bonds between its Si and the face's Mo, 2 bonds between its H and the face's Mo and 1 bond between its N and the face's Mo", "shortest_distances_Å": {"its Si to the face's Mo": 2.53, "its H to the face's Mo": 1.82, "its N to the face's Mo": 2.37}, "its_most_stretched_bond": "Si–H, by 13%", "bader_charge_of_the_bound_molecule_e": -0.65, "binding_energy_eV": {"r²SCAN+rVV10": -3.65, "rev-vdW-DF2": -3.24, "optB88-vdW": -3.2, "spread": "0.45 eV (12%)"}, "vibrations": "calculated", "desorption": {"log10_prefactor_per_second_at_250_C": 20.5, "log10_rate_constant_per_second": {"r²SCAN+rVV10": [-22.8, -14.5, -8.9], "rev-vdW-DF2": [-18.0, -10.6, -5.6], "optB88-vdW": [-17.4, -10.1, -5.2], "spread": [5.4, 4.4, 3.7]}}}, "fastest_reaction_by_r²SCAN+rVV10_at_250_C": {"equation": "SiH₂(NEt₂)₂ → SiH(NEt₂)₂* + H*", "doubts": ["Some of these results are doubtful; see the notes after them."], "sort": "scission of its Si–H bond", "bader_charge_of_the_gas's_atoms_at_its_end_e": -0.88, "reaction_energy_eV": {"r²SCAN+rVV10": -3.77, "rev-vdW-DF2": -3.36, "optB88-vdW": -3.28, "spread": "0.49 eV (13%)"}, "vibrations": "calculated", "notes_on_the_results": {"doubts": ["No barrier was found on the path to its product, so its rate is an upper limit.", "On its path the molecule comes near its periodic image, so the values include that contact."]}}, "log10_rate_of_the_fastest_reaction_per_site_per_second": {"r²SCAN+rVV10": [4.3, 4.2, 4.2], "rev-vdW-DF2": [4.3, 4.2, 4.2], "optB88-vdW": [4.3, 4.2, 4.2], "spread": [0.0, 0.0, 0.0]}, "other_reactions": [{"equation": "SiH₂(NEt₂)₂ → C₈H₂₁N₂Si* + H*, by C–H scission", "r²SCAN+rVV10": {"top_eV": -2.95, "reaction_energy_eV": -4.19}}], "notes_on_the_results": {"doubts": ["The bound molecule comes within 2.4 Å of its periodic image, so its energy includes that contact."]}}, "SiO₂": {"cell": "1.45 nm², 101 atoms before the gas, 1×1 k-points and 540 eV", "whole_molecule": {"held_by": "1 hydrogen bond between its N and the face's H", "shortest_distances_Å": {"its N to the face's H": 1.64}, "its_most_stretched_bond": "Si–N, by 3%", "bader_charge_of_the_bound_molecule_e": 0.12, "binding_energy_eV": {"r²SCAN+rVV10": -1.17, "rev-vdW-DF2": -1.11, "optB88-vdW": -1.46, "HSE06-D3(BJ)": -1.25, "ωB97M-V": -1.16, "spread": "0.35 eV (30%)"}, "vibrations": "calculated", "desorption": {"log10_prefactor_per_second_at_250_C": 19.6, "log10_rate_constant_per_second": {"r²SCAN+rVV10": [6.8, 9.2, 10.9], "rev-vdW-DF2": [7.4, 9.7, 11.3], "optB88-vdW": [3.2, 6.4, 8.5], "HSE06-D3(BJ)": [5.7, 8.4, 10.2], "ωB97M-V": [6.8, 9.3, 10.9], "spread": [4.2, 3.3, 2.8]}}}, "fastest_reaction_by_r²SCAN+rVV10_at_250_C": {"equation": "O–H* + SiH₂(NEt₂)₂ → O–SiH₂(NEt₂)* + HNEt₂", "doubts": ["Some of these results are doubtful; see the notes after them."], "sort": "exchange of its NEt₂ with the face's O–H", "lengths_at_its_top_Å": {"O–H, parting": 1.36, "H–N, forming": 1.03, "Si–O, forming": 2.29}, "barrier_eV": {"r²SCAN+rVV10": 0.17, "rev-vdW-DF2": 0.18, "optB88-vdW": 0.25, "HSE06-D3(BJ)": 0.27, "ωB97M-V": 0.19, "spread": "0.10 eV (59%)"}, "top_eV": {"r²SCAN+rVV10": -1.0, "rev-vdW-DF2": -0.94, "optB88-vdW": -1.21, "HSE06-D3(BJ)": -0.98, "ωB97M-V": -0.97, "spread": "0.27 eV (27%)"}, "reaction_energy_with_the_by_product_in_the_gas_eV": {"r²SCAN+rVV10": -0.92, "rev-vdW-DF2": -0.85, "optB88-vdW": -0.97, "HSE06-D3(BJ)": -0.94, "ωB97M-V": -0.92, "spread": "0.12 eV (13%)"}, "the_same_with_the_product_settled_to_a_lower_form_which_the_rates_do_not_use_eV": {"r²SCAN+rVV10": -1.19, "rev-vdW-DF2": -1.11, "optB88-vdW": -1.37, "HSE06-D3(BJ)": -1.25, "ωB97M-V": -1.25, "spread": "0.26 eV (22%)"}, "desorption_barrier_of_the_by_product_eV": {"r²SCAN+rVV10": 0.46, "rev-vdW-DF2": 0.42, "optB88-vdW": 0.7, "HSE06-D3(BJ)": 0.55, "ωB97M-V": 0.56, "spread": "0.28 eV (61%)"}, "vibrations": "calculated", "log10_prefactor_per_second_at_250_C": 11.1, "notes_on_the_results": {"doubts": ["An approximate top stands in for its transition state, so its rate is rough.", "Its top is a saddle that a separate search of ours found, and wasn't converged again here."]}}, "log10_rate_of_the_fastest_reaction_per_site_per_second": {"r²SCAN+rVV10": [4.3, 3.9, 2.8], "rev-vdW-DF2": [4.3, 3.5, 2.3], "optB88-vdW": [4.3, 4.2, 4.0], "HSE06-D3(BJ)": [4.3, 3.8, 2.7], "ωB97M-V": [4.3, 3.7, 2.6], "spread": [0.0, 0.7, 1.7]}, "other_reactions": [{"equation": "O–H* + SiH₂(NEt₂)₂ → O–SiH(NEt₂)₂* + H₂", "r²SCAN+rVV10": {"top_eV": 0.21, "reaction_energy_with_the_by_product_in_the_gas_eV": -1.98}}]}}, "inhibitor_on_the_clean_surfaces": {"Mo(110)": {"cell": "1.12 nm², 64 atoms before the gas, 3×3 k-points and 510 eV", "whole_molecule": {"held_by": "10 bonds between its C and the face's Mo and 1 bond between its N and the face's Mo", "shortest_distances_Å": {"its C to the face's Mo": 2.2, "its N to the face's Mo": 2.3}, "its_most_stretched_bond": "C–C, by 5%", "bader_charge_of_the_bound_molecule_e": -0.97, "binding_energy_eV": {"r²SCAN+rVV10": -3.47, "rev-vdW-DF2": -3.16, "optB88-vdW": -2.94, "spread": "0.53 eV (15%)"}, "vibrations": "calculated", "desorption": {"log10_prefactor_per_second_at_250_C": 19.2, "log10_rate_constant_per_second": {"r²SCAN+rVV10": [-22.3, -14.3, -9.0], "rev-vdW-DF2": [-18.6, -11.3, -6.4], "optB88-vdW": [-16.0, -9.2, -4.7], "spread": [6.3, 5.1, 4.3]}}}, "fastest_reaction_by_r²SCAN+rVV10_at_250_C": {"equation": "aniline → NHPh* + H*, by N–H scission", "doubts": ["Some of these results are doubtful; see the notes after them."], "sort": "scission of its N–H bond", "lengths_at_its_top_Å": {"N–H, parting": 1.4}, "bader_charge_of_the_gas's_atoms_at_its_end_e": -1.69, "barrier_eV": {"r²SCAN+rVV10": 0.92, "rev-vdW-DF2": 0.9, "optB88-vdW": 0.92, "spread": "0.02 eV (2%)"}, "reaction_energy_eV": {"r²SCAN+rVV10": -3.72, "rev-vdW-DF2": -3.34, "optB88-vdW": -3.16, "spread": "0.56 eV (15%)"}, "vibrations": "calculated", "log10_prefactor_per_second_at_250_C": 13.4, "notes_on_the_results": {"doubts": ["By r²SCAN+rVV10 at 250 °C its H could return within a second, so its rate holds only if that H is carried off.", "Its reaction energy is that of a lower form of the product, to which no way was calculated."]}}, "log10_rate_of_the_fastest_reaction_per_site_per_second": {"r²SCAN+rVV10": [4.4, 5.3, 5.3], "rev-vdW-DF2": [4.6, 5.3, 5.3], "optB88-vdW": [4.4, 5.3, 5.3], "spread": [0.2, 0.0, 0.0]}, "other_reactions": [{"equation": "aniline → C₆H₆N* + H*, by C–H scission", "r²SCAN+rVV10": {"reaction_energy_eV": -3.48}}]}, "SiO₂": {"cell": "1.45 nm², 101 atoms before the gas, 1×1 k-points and 540 eV", "whole_molecule": {"held_by": "1 hydrogen bond between its N and the face's H", "shortest_distances_Å": {"its N to the face's H": 1.73}, "bader_charge_of_the_bound_molecule_e": 0.11, "binding_energy_eV": {"r²SCAN+rVV10": -1.13, "rev-vdW-DF2": -1.03, "optB88-vdW": -1.3, "HSE06-D3(BJ)": -1.16, "ωB97M-V": -1.17, "spread": "0.27 eV (24%)"}, "vibrations": "calculated", "desorption": {"log10_prefactor_per_second_at_250_C": 17.4, "log10_rate_constant_per_second": {"r²SCAN+rVV10": [5.1, 7.5, 9.0], "rev-vdW-DF2": [6.3, 8.5, 9.9], "optB88-vdW": [3.1, 5.8, 7.7], "HSE06-D3(BJ)": [4.7, 7.2, 8.8], "ωB97M-V": [4.7, 7.1, 8.7], "spread": [3.2, 2.7, 2.2]}}}, "fastest_reaction_by_r²SCAN+rVV10_at_250_C": {"equation": "OH* + aniline → NHPh* + H₂O", "doubts": ["Some of these results are doubtful; see the notes after them."], "sort": "condensation of its N–H with the face's O–H group", "lengths_at_its_top_Å": {"N–H, parting": 1.34, "O–H, parting": 1.34, "Si–N, forming": 1.85, "H–O, forming": 1.18}, "barrier_eV": {"r²SCAN+rVV10": 1.66, "rev-vdW-DF2": 1.54, "optB88-vdW": 1.68, "HSE06-D3(BJ)": 1.67, "ωB97M-V": 1.8, "spread": "0.26 eV (16%)"}, "desorption_barrier_of_the_by_product_eV": {"r²SCAN+rVV10": 0.5, "rev-vdW-DF2": 0.38, "optB88-vdW": 0.46, "HSE06-D3(BJ)": 0.39, "ωB97M-V": 0.47, "spread": "0.12 eV (24%)"}, "vibrations": "calculated", "log10_prefactor_per_second_at_250_C": 11.8, "notes_on_the_results": {"doubts": ["An approximate top stands in for its transition state, so its rate is rough.", "Its top is a saddle that a separate search of ours found, and wasn't converged again here."]}}, "log10_rate_of_the_fastest_reaction_per_site_per_second": {"r²SCAN+rVV10": [-6.4, -4.9, -4.1], "rev-vdW-DF2": [-5.8, -4.7, -4.0], "optB88-vdW": [-6.5, -3.6, -3.0], "HSE06-D3(BJ)": [-6.5, -4.7, -4.0], "ωB97M-V": [-8.1, -5.9, -5.0], "spread": [2.3, 2.3, 2.0]}, "other_reactions": [{"equation": "aniline → NHPh* + H*, by N–H scission, opening one of the face's Si–O bonds", "r²SCAN+rVV10": {"reaction_energy_eV": -0.46}, "notes_on_the_results": {"doubts": ["At 250 °C its product mostly falls back."]}}]}}, "inhibitor_layers": {"Mo(110)": {"form": "a layer of C₆H₆N from aniline, held by N–Mo and C–Mo bonds (aniline → C₆H₆N* + ½ H₂)", "molecules_in_the_cell": 4, "molecules_per_nm2": 2.6, "height_Å": 2.8, "bonds_to_the_face": {"N–Mo": {"for_each_molecule": 2.2, "mean_Å": 2.29}, "C–Mo": {"for_each_molecule": 9.5, "mean_Å": 2.43}}, "share_of_the_face_hidden_from_above": 0.93, "widest_opening_from_above_Å": 1.1, "widest_opening_with_one_missing_Å": 4.7, "energy_of_adding_the_first_eV": {"r²SCAN+rVV10": -3.3, "rev-vdW-DF2": -3.06, "optB88-vdW": -2.84, "spread": "0.46 eV (14%)"}, "loss_by_H₂O": {"equation": "C₆H₆N* + H₂O → aniline + OH*", "doubts": ["Some of these results are doubtful; see the notes after them."], "top_eV": {"r²SCAN+rVV10": 0.91, "rev-vdW-DF2": 1.06, "optB88-vdW": 1.07, "spread": "0.16 eV (18%)"}, "note": "In r²SCAN+rVV10 its top is crossed far faster than this, and the rate is set by the escape of what leaves.", "reaction_energy_with_the_by_product_adsorbed_eV": {"r²SCAN+rVV10": 0.42, "rev-vdW-DF2": 0.57, "optB88-vdW": 0.59, "spread": "0.17 eV (40%)"}, "reaction_energy_with_the_by_product_in_the_gas_eV": {"r²SCAN+rVV10": 2.07, "rev-vdW-DF2": 1.86, "optB88-vdW": 1.59, "spread": "0.48 eV (23%)"}, "the_same_with_the_product_settled_to_a_lower_form_which_the_rates_do_not_use_eV": {"r²SCAN+rVV10": 1.45, "rev-vdW-DF2": 1.27, "optB88-vdW": 1.01, "spread": "0.44 eV (30%)"}, "vibrations": "calculated", "notes_on_the_results": {"doubts": ["The layer is crowded, in that its weakest molecule gains 0.5 eV less than a lone one in r²SCAN+rVV10. Any one molecule's loss can relieve that, so a fast loss may only thin the layer."]}}}, "SiO₂": {"form": "a layer of C₆H₆N from aniline, held by N–Si bonds, in place of some of the face's OH (aniline + OH* → C₆H₆N* + H₂O)", "molecules_in_the_cell": 5, "molecules_per_nm2": 3.4, "height_Å": 3.9, "bonds_to_the_face": {"N–Si": {"mean_Å": 1.7}}, "hydrogen_bonds": {"the face's O–H to its N": {"for_each_molecule": 0.2, "mean_Å": 1.78}, "its N–H to the face's O": {"for_each_molecule": 0.2, "mean_Å": 2.17}}, "share_of_the_face_hidden_from_above": 0.81, "widest_opening_from_above_Å": 3.2, "widest_opening_with_one_missing_Å": 4.3, "energy_of_adding_the_first_eV": {"r²SCAN+rVV10": 0.11, "rev-vdW-DF2": 0.12, "optB88-vdW": -0.07, "HSE06-D3(BJ)": -0.05, "ωB97M-V": 0.0, "spread": "0.19 eV (173%)"}, "notes_on_the_results": {"doubts": ["By r²SCAN+rVV10 this form wouldn't be taken up in 100 s at 100 Pa and then stay for a second, between 100 and 300 °C, so the layer may not form.", "At 200 °C, with the inhibitor at 100 Pa and what it gives off at 0.1 Pa, this layer's free energy is about 0.4 eV a cell above that of a layer of 1 molecule, by r²SCAN+rVV10 and a lone molecule's thermal terms. So it would fill only with more of the inhibitor, or less of that gas."]}}}, "precursor_on_a_full_layer": {"Mo(110)": {"cell": "1.54 nm², with 140 atoms in the slab and its layer, 2×2 k-points and a cutoff of 510 eV", "whole_molecule": {"held_by": "no bond or hydrogen bond, going by distances", "shortest_distances_Å": {"its H to an inhibitor's H": 2.25}, "height_of_its_Si_above_the_undisturbed_layer's_highest_heavy_atom_Å": 3.4, "bader_charge_of_the_bound_molecule_e": -0.01, "binding_energy_eV": {"r²SCAN+rVV10": -0.78, "rev-vdW-DF2": -0.68, "optB88-vdW": -0.92, "spread": "0.24 eV (31%)"}, "vibrations": "estimated", "desorption": {"log10_prefactor_per_second_at_250_C": 18.9, "log10_rate_constant_per_second": {"r²SCAN+rVV10": [10.9, 12.5, "at once"], "rev-vdW-DF2": [12.1, "at once", "at once"], "optB88-vdW": [9.3, 11.1, 12.4], "spread": [2.8, null, null]}}}, "fastest_reaction_by_r²SCAN+rVV10_at_250_C": {"equation": "[C₆H₅N]H* + SiH₂(NEt₂)₂ → [C₆H₅N]SiH₂(NEt₂)* + HNEt₂, where the inhibitor's group is in square brackets", "doubts": ["Some of these results are doubtful; see the notes after them."], "sort": "an attack at the inhibitor's own N–H", "lengths_at_its_top_Å": {"N–H, parting": 1.94, "H–N, forming": 1.05, "Si–N, forming": 2.7}, "barrier_eV": {"r²SCAN+rVV10": 1.68, "rev-vdW-DF2": 1.6, "optB88-vdW": 1.62, "spread": "0.08 eV (5%)"}, "top_eV": {"r²SCAN+rVV10": 0.89, "rev-vdW-DF2": 0.92, "optB88-vdW": 0.7, "spread": "0.22 eV (25%)"}, "reaction_energy_with_the_by_product_in_the_gas_eV": {"r²SCAN+rVV10": 0.01, "rev-vdW-DF2": 0.1, "optB88-vdW": 0.0, "spread": "0.10 eV"}, "desorption_barrier_of_the_by_product_eV": {"r²SCAN+rVV10": 0.3, "rev-vdW-DF2": 0.24, "optB88-vdW": 0.41, "spread": "0.17 eV (57%)"}, "vibrations": "estimated", "log10_prefactor_per_second_at_250_C": 10.7, "notes_on_the_results": {"doubts": ["Its saddle wasn't followed down to the reactants and the products."]}}, "log10_rate_of_the_fastest_reaction_per_site_per_second": {"r²SCAN+rVV10": [-15.3, -13.2, -11.6], "rev-vdW-DF2": [-15.6, -13.5, -11.9], "optB88-vdW": [-13.0, -11.3, -10.2], "spread": [2.6, 2.2, 1.7]}, "other_reactions": [{"equation": "SiH₂(NEt₂)₂ → SiH(NEt₂)₂* + H*", "doubts": ["Some of these results are doubtful; see the notes after them."], "r²SCAN+rVV10": {"top_eV": 0.99, "reaction_energy_eV": 0.6}, "notes_on_the_results": {"doubts": ["Its product has a SiC₈H₂₁N₂ with no bond to the face or the layer. Whether that would stay wasn't calculated."]}}, {"equation": "SiH₂(NEt₂)₂ → C₈H₂₁N₂Si* + H*, by C–H scission", "r²SCAN+rVV10": {"top_eV": 1.9, "reaction_energy_eV": 1.6}}]}, "SiO₂": "It wasn't calculated, since this layer isn't shown to stay at any of these temperatures, by any of the methods."}, "precursor_on_a_layer_with_one_molecule_missing": {"Mo(110)": {"cell": "1.54 nm², with 127 atoms in the slab and its layer, 2×2 k-points and a cutoff of 510 eV", "not_searched": ["No further reaction was searched, since in the learned potential the precursor reacts freely with the face itself."], "whole_molecule": {"held_by": "bonding of its Si to the face's Mo, bonding of its H to the face's Mo and hydrogen bonding of its N to an inhibitor's H", "shortest_distances_Å": {"its H to the face's Mo": 1.83, "its Si to the face's Mo": 2.57}, "height_of_its_Si_above_the_undisturbed_layer's_highest_heavy_atom_Å": -0.2, "bader_charge_of_the_bound_molecule_e": -0.72, "binding_energy_eV": {"r²SCAN+rVV10": -3.0, "rev-vdW-DF2": -2.57, "optB88-vdW": -2.61, "spread": "0.43 eV (14%)"}, "vibrations": "estimated", "desorption": {"log10_prefactor_per_second_at_250_C": 21.0, "log10_rate_constant_per_second": {"r²SCAN+rVV10": [-13.9, -7.3, -2.7], "rev-vdW-DF2": [-8.8, -3.1, 0.8], "optB88-vdW": [-9.3, -3.5, 0.4], "spread": [5.1, 4.2, 3.5]}}}, "fastest_reaction_by_r²SCAN+rVV10_at_250_C": {"equation": "SiH₂(NEt₂)₂ → SiH(NEt₂)₂* + H*", "doubts": ["Some of these results are doubtful; see the notes after them."], "sort": "scission of its Si–H bond", "lengths_at_its_top_Å": {"Si–H, parting": 2.15}, "barrier_eV": {"r²SCAN+rVV10": 0.21, "rev-vdW-DF2": 0.19, "optB88-vdW": 0.19, "spread": "0.02 eV (10%)"}, "top_eV": {"r²SCAN+rVV10": -2.79, "rev-vdW-DF2": -2.38, "optB88-vdW": -2.42, "spread": "0.41 eV (15%)"}, "reaction_energy_eV": {"r²SCAN+rVV10": -3.04, "rev-vdW-DF2": -2.65, "optB88-vdW": -2.7, "spread": "0.39 eV (13%)"}, "vibrations": "estimated", "log10_prefactor_per_second_at_250_C": 12.6, "notes_on_the_results": {"doubts": ["By r²SCAN+rVV10 at 250 °C its H could return within a second, so its rate holds only if that H is carried off."]}}, "log10_rate_of_the_fastest_reaction_per_site_per_second": {"r²SCAN+rVV10": [4.3, 4.2, 4.2], "rev-vdW-DF2": [4.3, 4.2, 4.2], "optB88-vdW": [4.3, 4.2, 4.2], "spread": [0.0, 0.0, 0.0]}, "other_reactions": [{"equation": "SiH₂(NEt₂)₂ → its products* (Si–H parted)", "doubts": ["Some of these results are doubtful; see the notes after them."], "r²SCAN+rVV10": {"reaction_energy_eV": -2.49}, "notes_on_the_results": {"doubts": ["No barrier was found.", "At 250 °C its product mostly falls back.", "That nothing hinders its way from the gas is the learned potential's finding alone."]}}]}, "SiO₂": "It wasn't calculated, since this layer isn't shown to stay at any of these temperatures, by any of the methods."}, "comparison": {"about": "These are calculated steps on ideal slabs, and no forecast of whether or where a film grows, even where the methods agree. A rule that we built on such steps called 22 of 50 published cases of selective deposition rightly (44%), where always saying “no selectivity” gets 25. What follows comes from the same states as the rates above. The precursor's uptake is how often an empty site gains it for at least a second. Where the bound molecule stays that long, every collision is assumed to count, less any that a calculated saddle before that state turns back. Otherwise it's the collisions times the chance of its likeliest reaction that leaves its central atom there. It has a range where a product can fall back or carry that atom off, or where the whole molecule, if it ignored its neighbours, would fill most sites but leaves within a second, as the further step that uses that state up takes a second or no time. Where r²SCAN+rVV10 has a by-product leave within that second, its calculated exit is the further step, and gives no range. By our own criterion the inhibitor stays where a lone molecule takes the layer's form within 100 s at 100 Pa, and then can't return to the gas within a second. A form that loses an H to a metal, or an acidic one to a bare metallic nitride's N or a metal's adsorbed O (whose hop to the metal is assumed), stays instead unless it's over 0.2 eV uphill in free energy, with that H adsorbed or gone as H₂ at 0.1 Pa, and always where we lack the H's energy. The layer is then taken to be complete, unless heat removes one of its molecules, or takes one over the top of a scission on a metal (other than a β hydrogen's), within a second, which may only thin it, and the precursor then has no rate. Nor has it where a form that wouldn't last crosses such a top, or loses one of two fragments other than H, sooner than it returns to the gas. Otherwise, where no form stays the surface is taken to be clean, though a few molecules may still break there, and where only another form does, whose layer wasn't calculated, the precursor has no rate. A layer is full by our own cut-off on what a further molecule gains, and a missing molecule's site is as it was before the inhibitor came. Further bonds, cross-links and reactions of a molecule's leftover ligands are left out, and only a few sorts of loss were searched. A form that has given off a by-product is assumed not to return, though on a hydroxylated oxide it might, by taking a neighbouring OH's proton.", "the_inhibitor's_fate": {"Mo(110)": {"note": "These leave out its decomposition, which has no calculated rate.", "r²SCAN+rVV10": ["stays unless it decomposes", "stays unless it decomposes", "stays unless it decomposes"], "rev-vdW-DF2": ["stays unless it decomposes", "stays unless it decomposes", "stays unless it decomposes"], "optB88-vdW": ["stays unless it decomposes", "stays unless it decomposes", "stays unless it decomposes"]}, "SiO₂": {"r²SCAN+rVV10": ["reacts too slowly to stay", "reacts too slowly to stay", "reacts too slowly to stay"], "rev-vdW-DF2": ["reacts too slowly to stay", "reacts too slowly to stay", "reacts too slowly to stay"], "optB88-vdW": ["reacts too slowly to stay", "reacts too slowly to stay", "reacts too slowly to stay"], "HSE06-D3(BJ)": ["reacts too slowly to stay", "reacts too slowly to stay", "reacts too slowly to stay"], "ωB97M-V": ["reacts too slowly to stay", "reacts too slowly to stay", "reacts too slowly to stay"]}}, "log10_of_the_precursor's_uptake_on_Mo(110)_over_that_on_SiO₂": {"without the inhibitor": {"r²SCAN+rVV10": [0.0, 0.3, 1.4], "rev-vdW-DF2": [0.0, 0.7, 1.9], "optB88-vdW": [0.0, 0.0, 0.2], "spread": [0.0, 0.7, 1.7]}}, "at_250_C": {"the inhibitor": "By r²SCAN+rVV10, on Mo(110) the inhibitor stays unless it decomposes, and on SiO₂ it reacts too slowly to stay. On Mo(110) no rate is given for the layer's loss by heat. On SiO₂ the inhibitor would react in about 10^4.9 s, so a longer dose or a slightly lower barrier would leave some of it. On SiO₂ the inhibitor's own barrier is rough, as its top is no saddle.", "without the inhibitor": "By r²SCAN+rVV10, on Mo(110) the precursor binds by 3.6 eV and stays, and is assumed to be taken up at every collision, which is an upper limit, as any barrier on its way in is left out. On SiO₂ the precursor is taken up by reacting (O–H* + SiH₂(NEt₂)₂ → O–SiH₂(NEt₂)* + HNEt₂), at very roughly 10^4 s⁻¹. On SiO₂ the top is approximate, so the rate is rough. On SiO₂ part of that reaction's way has no calculated top, so the rate may be too high. Its calculated uptake is within tenfold on the two by all 3 methods. It's over 1 s⁻¹ on both by all 3 methods."}}, "run_times": {"about": "Measured hours of all the calculations that this pair draws on, most of which other records share. A card is a GPU.", "programs": ["dft", "dft", "PET-MAD-S 1.6.0", "simple-dftd3 1.7"], "r²SCAN+rVV10": {"core_hours": 1205.19}, "rev-vdW-DF2": {"core_hours": 167.93}, "optB88-vdW": {"core_hours": 179.33}, "HSE06-D3(BJ)": {"core_hours": 5.04, "card_hours": 0.15}, "ωB97M-V": {"core_hours": 11.81, "card_hours": 0.28}, "searches, and other runs": {"core_hours": 397.9, "card_hours": 0.26}}}